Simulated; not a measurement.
{"formula": "SrBr2·6H2O", "space_group": "P321", "property": "Bader charges", "method": {"name": "r²SCAN+rVV10, with Bader's analysis of the density", "program": "our DFT code", "known_error": "In our tests on over 100 crystals, our DFT code's and VASP's mean charges of an element differed by 0.01 e in the median, and by about 0.3 e at most, in perchlorates, where our DFT code's match a calculation with all the electrons."}, "notes": ["A Bader charge is not an oxidation state: in a salt it's usually smaller, and in an alloy it also counts how the atoms share the space.", "Our own script averages the atoms' charges, and gives any maximum of the density on a bond between two like atoms of a non-metal or metalloid to those atoms.", "The remaining notes are on the crystal's structure and ground state.", "The gap in r²SCAN+rVV10 is typically 20 to 30% too narrow, by our tests."], "values": {"mean_charges_e": {"Sr": 1.72, "O": -1.25, "H": 0.6, "Br": -0.72}, "mean_basin_volumes_Å3": {"Sr": 16.4, "O": 18.1, "H": 2.3, "Br": 39.1}}, "structure": {"cell": {"a": 8.149, "c": 4.067}, "sites": [["Sr", "1a", 0, 0, 0], ["O", "3e", 0.3135, 0, 0], ["O", "3f", 0.786, 0, 0.5], ["H", "6g", 0.0954, 0.4331, 0.9044], ["H", "6g", 0.1088, 0.767, 0.4789], ["Br", "2d", "1/3", "2/3", 0.5593]], "relaxed_in": "r²SCAN+rVV10", "starting_structure": "a measured one from the Crystallography Open Database"}, "ground_state": {"method": "r²SCAN+rVV10", "program": "our DFT code", "energy_above_hull_meV_per_atom": 0, "magnetic_order": "none"}, "run_times": {"this_property": ["Our DFT code, r²SCAN+rVV10 single point with Bader charges (21 atoms, 243 k-points): 10 s on 16 vCPUs (AMD EPYC)."]}}